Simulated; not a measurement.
{"formula": "Ce3NiSi3", "space_group": "Imm2", "property": "Bader charges", "method": {"name": "r²SCAN, with Bader's analysis of the density", "program": "our DFT code", "known_error": "In our tests on over 100 crystals, our DFT code's and VASP's mean charges of an element differed by 0.01 e in the median, and by about 0.3 e at most, in perchlorates, where our DFT code's match a calculation with all the electrons."}, "notes": ["Sites are numbered by element in the order of the structure's list, and are given only where an element's atoms differ by 0.05 e or more.", "A Bader charge is not an oxidation state: in a salt it's usually smaller, and in an alloy it also counts how the atoms share the space.", "Our own script averages the atoms' charges, and gives any maximum of the density on a bond between two like atoms of a non-metal or metalloid to those atoms.", "Electrons between the atoms, as in an electride, count as an atom's unless the density has a maximum there.", "The remaining notes are on the crystal's structure and ground state.", "r²SCAN leaves the 4f electron of trivalent Ce at the Fermi level, which can make an insulator a metal. A partly filled 4f shell has several states in r²SCAN, and a calculation can end in one that is up to 0.1 eV per atom above the lowest.", "r²SCAN can give a metal moments that are too large, or that the real one lacks, and can choose the wrong order."], "caution": "The crystal's structure or ground state is in some doubt; see the notes after the results.", "values": {"mean_charges_e": {"Ce": 1.3, "Ni": -0.86, "Si": -1.01}, "charges_of_unlike_sites_e": {"Ce1": 1.23, "Ce2": 1.2, "Ce3": 1.47, "Si1": -1.17, "Si2": -1.17, "Si3": -0.7}, "mean_basin_volumes_Å3": {"Ce": 22.7, "Ni": 17.1, "Si": 23.0}}, "structure": {"cell": {"a": 4.024, "b": 4.261, "c": 17.99}, "sites": [["Ce", "2a", 0, 0, 0], ["Ce", "2a", 0, 0, 0.3674], ["Ce", "2b", 0, 0.5, 0.6792], ["Ni", "2b", 0, 0.5, 0.1141], ["Si", "2a", 0, 0, 0.5489], ["Si", "2a", 0, 0, 0.818], ["Si", "2b", 0, 0.5, 0.2389]], "relaxed_in": "r²SCAN", "starting_structure": "a calculated one from the Alexandria database"}, "ground_state": {"method": "r²SCAN", "program": "our DFT code", "energy_above_hull_meV_per_atom": 19, "magnetic_order": "ferromagnetic", "kind_of_order_is_decided_in_this_method": false}, "notes_on_the_results": {"notes": ["The remaining notes are on the crystal's structure and ground state.", "Learned potentials relaxed some other structures of this formula and put them higher, and DFT didn't calculate them, so one may still be lower.", "The magnetic order is undecided, since the lowest states are too close to rank with confidence."]}, "run_times": {"this_property": ["Our DFT code, r²SCAN single point with Bader charges (7 atoms, 576 k-points, spin-polarised): 91 s on 16 vCPUs (Intel Xeon)."]}}